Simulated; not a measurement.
{"formula": "Hf3Ir2Zn", "space_group": "Cmmm", "property": "Bader charges", "method": {"name": "r²SCAN, with Bader's analysis of the density", "program": "our DFT code", "known_error": "In our tests on over 100 crystals, our DFT code's and VASP's mean charges of an element differed by 0.01 e in the median, and by about 0.3 e at most, in perchlorates, where our DFT code's match a calculation with all the electrons."}, "notes": ["Sites are numbered by element in the order of the structure's list, and are given only where an element's atoms differ by 0.05 e or more.", "A Bader charge is not an oxidation state: in a salt it's usually smaller, and in an alloy it also counts how the atoms share the space.", "Our own script averages the atoms' charges, and gives any maximum of the density on a bond between two like atoms of a non-metal or metalloid to those atoms.", "Electrons between the atoms, as in an electride, count as an atom's unless the density has a maximum there.", "The values leave out spin–orbit coupling."], "structure": {"cell": {"a": 4.52, "b": 13.539, "c": 3.428}, "sites": [["Hf", "2a", 0, 0, 0], ["Hf", "4i", 0, 0.3314, 0], ["Ir", "4j", 0, 0.1652, 0.5], ["Zn", "2c", 0.5, 0, 0.5]], "relaxed_in": "r²SCAN", "starting_structure": "a calculated one from the Alexandria database"}, "values": {"mean_charges_e": {"Hf": 1.6, "Ir": -2.04, "Zn": -0.73}, "charges_of_unlike_sites_e": {"Hf1": 1.52, "Hf2": 1.64}, "mean_basin_volumes_Å3": {"Hf": 13.4, "Ir": 23.9, "Zn": 16.8}}, "ground_state": {"method": "r²SCAN", "program": "our DFT code", "energy_above_hull_meV_per_atom": 77, "magnetic_order": "none"}, "run_times": {"this_property": ["Our DFT code, r²SCAN single point with Bader charges (6 atoms, 864 k-points): 40 s on 4 vCPUs (AMD EPYC)."]}}